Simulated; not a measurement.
{"formula": "Pr11Ni4In9", "space_group": "Cmmm", "property": "plasma frequency and Fermi velocity", "method": {"name": "r²SCAN", "program": "Our DFT code and BoltzTraP2 26.3.1", "known_error": "In our tests on 28 metals, its plasma frequencies missed the measured ones by 13% in the median and were mostly too high, most of all in the magnets Fe and FeSn, at 1.7 and 2.6 times the measured."}, "notes": ["BoltzTraP2 interpolated the bands from 1027 irreducible k-points. The sums over the Fermi surface are at 300 K, without spin–orbit coupling. The plasma frequency is Drude's, unscreened. All electrons are taken to have one mean free path λ, which isn't calculated. Correlations that make electrons heavier are left out.", "The remaining notes are on the crystal's structure and ground state.", "Pr is calculated as trivalent, with its 4f electrons held in the core, so their moment and levels are left out. Its PAW file is pslibrary's, regenerated with an added f projector that was set by agreement with VASP."], "values": {"plasma_frequency_eV": 2.23, "rms_fermi_velocity_1e5_m_per_s": 2.81, "resistivity_times_mean_free_path_1e-16_ohm_m2": 31.7, "lowest_plasma_frequency_eV": 1.47, "highest_plasma_frequency_eV": 3.14, "resistivity_times_mean_free_path_along_best_axis_1e-16_ohm_m2": 16.2, "resistivity_times_mean_free_path_along_worst_axis_1e-16_ohm_m2": 63.8}, "structure": {"cell": {"a": 14.902, "b": 22.326, "c": 3.799}, "sites": [["Pr", "2a", 0, 0, 0], ["Pr", "4g", 0.3134, 0, 0], ["Pr", "4i", 0, 0.1625, 0], ["Pr", "4i", 0, 0.3748, 0], ["Pr", "8p", 0.2473, 0.1694, 0], ["Ni", "8q", 0.1538, 0.3984, 0.5], ["In", "2c", 0.5, 0, 0.5], ["In", "8q", 0.1015, 0.2659, 0.5], ["In", "8q", 0.1515, 0.0692, 0.5]], "relaxed_in": "r²SCAN", "starting_structure": "a calculated one from the Materials Project"}, "ground_state": {"method": "r²SCAN", "program": "our DFT code", "energy_above_hull_meV_per_atom": 0, "magnetic_order_without_4f_moments": "none"}, "notes_on_the_results": {"notes": ["The plasma frequency is 3.14 eV along c, 1.72 along b and 1.47 along a, with a root mean square of 2.23. On their own k-mesh, these sums have 0.64 states per eV and atom at the Fermi level.", "The resistivity times λ is 16.2 × 10⁻¹⁶ Ω m² along c, 57.9 along b and 63.8 along a, with a harmonic mean of 31.7."]}, "run_times": {"this_property": ["Our DFT code, r²SCAN single point with band energies, 10 runs (24 atoms, 99 k-points): from 27 s (bands at 33 k-points) to 2.0 min (bands at 514 k-points) on 16 vCPUs (AMD EPYC), summing to 13 min.", "BoltzTraP2, band interpolation and Boltzmann transport, 5 runs (24 atoms, 15 bands): from 3 s (33 irreducible k-points) to 10 s (1,027 irreducible k-points) on 4 vCPUs (AMD EPYC), summing to 24 s.", "Together these used 3.6 vCPU-hours."]}}